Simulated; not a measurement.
{"material": "amorphous Zr₆₅Ta₁₆Si₁₀Ti₉", "family": "amorphous metals", "design": {"base": "Zr", "second": "Ti", "second_percent": 9, "third": "Ta", "third_percent": 16, "fourth": "Si", "fourth_percent": 10}, "nominal_atomic_percent": {"Si": 10.0, "Ta": 16.0, "Ti": 9.0, "Zr": 65.0}, "method": "One cell of this glass, which learned potentials quenched from the melt and DFT then relaxed. One cell's values scatter about the glass's. So fast a quench leaves more disorder than a real glass has, and the composition may really crystallise or unmix. VASP then calculated the cells in r²SCAN at one k-point, without spin. A cell counts as relaxed if no force is over 0.15 eV/Å. For the moduli, our DFT code relaxed the atoms of this cell further, to a tolerance of 0.01 eV/Å, in r²SCAN at one k-point, at VASP's volume and with spin treated as in VASP. No atom moved by more than 0.08 Å. Our DFT code then relaxed the atoms again under each of six strains, at ±1%. A cell gives no moduli if an atom then moves by over 0.15 Å. One k-point is coarse for a metal, so a finer mesh could move the moduli either way. The moduli are Voigt's averages, an upper bound. Neighbours are counted within the mean of their solid-angle shells, and their means are over the atoms. The mean bond length averages each kind of bond's median. The formation energy is from the elements' crystals and molecules, whose runs had their own cutoff and k-meshes, with no correction.", "check_against_measurements": {"summary": "Against measurements on amorphous metals, this method's mean error, and its root-mean-square error in a change, were: density 3% high and 9% (31 cases); Young's modulus 9% low and 17% (58 cases, and 2 with no value). Over amorphous materials of all sorts, they were 1% high and 2% for 50 bond lengths, and 1% high and 13% for 53 coordination numbers. No formation energy or thermal conductivity was compared. Magnetisations were compared almost only for alloys rich in Fe, Co and Ni. The spins start parallel, so a dilute alloy can keep a moment here and really be no ferromagnet, as Co₄₅Y₅₅ did, with 0.12 T. Moduli for which DFT relaxed the atoms under strain, as here, weren't compared with measurements. In those that were, a learned potential proposed how the atoms shift, which relaxes them less fully, and so gives stiffer values. So this record's method is probably further below measured moduli, on average, than that comparison shows.", "properties": {"density": {"bar": "missed, with an error in a change of 9%, against a bar of 5.5% and 80% for predicting no change", "least_change_taken_as_resolved": "10%"}, "Young's modulus": {"bar": "unchecked", "least_change_taken_as_resolved": "22%"}}}, "atoms_in_the_cell": {"Si": 10, "Ta": 16, "Ti": 9, "Zr": 65}, "density_g_per_cm3": 7.517, "youngs_modulus_gpa": 68.523, "mean_coordination": 12.26, "mean_bond_length_angstrom": 3.107, "formation_energy_ev_per_atom": -0.054, "bulk_modulus_gpa": 105.012, "shear_modulus_gpa": 24.627, "failures": [], "structure_from_the_learned_potential": {"cubic_cell_side_angstrom": 12.838, "positions_angstrom": {"Si": [[0.34, 4.42, 1.231], [12.525, 12.193, 8.3], [7.218, 2.709, 5.394], [12.647, 1.594, 3.421], [5.497, 3.801, 12.495], [11.861, 5.966, 5.949], [3.731, 10.349, 5.629], [2.63, 1.496, 2.47], [8.93, 7.729, 12.341], [7.833, 0.293, 1.365]], "Ta": [[9.644, 1.949, 5.38], [11.078, 11.089, 1.299], [12.052, 5.876, 3.334], [9.358, 1.905, 10.215], [10.347, 0.78, 7.874], [1.813, 1.168, 4.957], [1.294, 8.267, 12.223], [1.824, 7.137, 9.699], [12.829, 8.399, 5.028], [9.833, 8.584, 1.852], [1.469, 6.006, 5.198], [2.939, 12.641, 0.506], [1.343, 5.508, 11.936], [6.411, 9.281, 8.55], [11.937, 0.09, 5.602], [2.63, 3.554, 6.038]], "Ti": [[9.774, 4.769, 4.73], [12.33, 7.695, 7.783], [12.077, 1.187, 10.264], [3.625, 10.416, 8.191], [11.182, 10.53, 4.125], [2.924, 9.938, 1.336], [8.452, 3.586, 7.561], [1.535, 3.753, 3.407], [2.261, 9.087, 3.945]], "Zr": [[3.425, 10.38, 11.354], [6.828, 6.228, 8.626], [6.647, 9.55, 11.172], [3.941, 7.13, 0.023], [0.469, 1.634, 0.662], [8.684, 10.702, 12.809], [3.515, 2.328, 8.723], [5.505, 3.578, 7.175], [0.659, 9.859, 9.519], [12.339, 3.334, 5.483], [6.212, 11.07, 6.23], [9.113, 11.899, 5.75], [7.263, 1.046, 7.625], [8.081, 10.575, 3.069], [11.152, 3.575, 8.571], [7.367, 7.563, 3.786], [10.176, 0.329, 3.018], [5.22, 8.046, 6.288], [8.185, 3.141, 12.761], [2.061, 12.651, 9.859], [11.528, 6.434, 0.4], [3.058, 3.75, 0.836], [1.853, 6.572, 2.092], [6.651, 3.248, 10.03], [4.993, 9.166, 3.403], [3.733, 5.838, 7.545], [8.899, 5.759, 1.733], [10.293, 0.797, 12.804], [7.081, 5.414, 5.482], [10.191, 7.786, 4.733], [1.254, 11.199, 6.257], [8.224, 8.786, 6.571], [9.737, 6.224, 7.6], [10.936, 3.385, 2.313], [4.65, 2.639, 4.128], [7.991, 2.848, 2.85], [6.676, 6.15, 11.767], [1.423, 2.869, 10.713], [5.89, 5.173, 1.972], [11.038, 10.204, 7.289], [6.738, 8.34, 1.106], [3.858, 12.08, 3.485], [4.104, 5.861, 4.261], [0.572, 11.338, 12.381], [10.742, 11.684, 10.383], [11.915, 6.474, 10.245], [7.265, 0.256, 11.444], [9.202, 5.306, 10.651], [8.312, 11.357, 8.849], [5.628, 11.368, 0.832], [0.758, 11.923, 2.849], [9.302, 8.48, 9.605], [2.19, 8.345, 6.944], [4.431, 7.857, 9.839], [12.728, 8.886, 2.036], [11.43, 3.62, 11.855], [5.279, 12.192, 9.34], [11.331, 9.141, 11.926], [4.04, 0.304, 6.544], [4.281, 1.543, 11.476], [3.9, 4.832, 10.461], [5.395, 1.615, 1.427], [0.895, 4.93, 8.111], [0.794, 1.693, 7.676], [6.815, 0.344, 4.04]]}}, "structure_relaxed_by_dft": {"cubic_cell_side_angstrom": 12.819, "positions_angstrom": {"Si": [[0.352, 4.385, 1.272], [12.466, 12.18, 8.301], [7.132, 2.595, 5.427], [12.562, 1.618, 3.474], [5.48, 3.845, 12.45], [11.835, 5.994, 5.961], [3.705, 10.335, 5.621], [2.629, 1.507, 2.474], [8.986, 7.722, 12.343], [7.781, 0.3, 1.368]], "Ta": [[9.632, 1.992, 5.32], [11.152, 11.025, 1.179], [12.039, 5.916, 3.352], [9.328, 1.82, 10.205], [10.308, 0.819, 7.849], [1.789, 1.187, 4.988], [1.391, 8.312, 12.192], [1.802, 7.181, 9.68], [12.749, 8.417, 4.903], [9.918, 8.511, 1.871], [1.456, 6.064, 5.18], [3.005, 12.682, 0.466], [1.359, 5.542, 11.958], [6.495, 9.097, 8.589], [11.886, 0.069, 5.605], [2.584, 3.593, 6.066]], "Ti": [[9.778, 4.83, 4.646], [12.255, 7.695, 7.855], [12.052, 1.141, 10.284], [3.67, 10.278, 8.183], [11.117, 10.537, 4.066], [2.936, 9.999, 1.352], [8.364, 3.6, 7.519], [1.566, 3.77, 3.468], [2.234, 9.088, 3.9]], "Zr": [[3.422, 10.368, 11.323], [6.83, 6.127, 8.581], [6.754, 9.596, 11.136], [3.982, 7.217, 0.069], [0.458, 1.617, 0.685], [8.729, 10.7, 0.058], [3.486, 2.374, 8.715], [5.461, 3.621, 7.191], [0.685, 9.884, 9.472], [12.317, 3.4, 5.529], [6.174, 11.044, 6.309], [9.059, 11.973, 5.694], [7.221, 1.032, 7.695], [8.073, 10.394, 3.176], [11.063, 3.586, 8.664], [7.308, 7.424, 3.764], [10.154, 0.278, 2.953], [5.205, 8.048, 6.254], [8.145, 3.124, 12.75], [2.108, 12.658, 9.778], [11.571, 6.424, 0.43], [3.082, 3.798, 0.885], [1.905, 6.528, 2.123], [6.67, 3.31, 10.032], [4.961, 9.051, 3.352], [3.738, 5.905, 7.6], [8.876, 5.717, 1.697], [10.279, 0.748, 12.774], [7.077, 5.318, 5.433], [10.112, 7.835, 4.807], [1.247, 11.238, 6.26], [8.201, 8.898, 6.442], [9.677, 6.262, 7.516], [10.911, 3.402, 2.357], [4.604, 2.568, 4.191], [7.944, 2.844, 2.853], [6.72, 6.197, 11.661], [1.364, 2.891, 10.711], [5.835, 5.223, 1.938], [11.021, 10.204, 7.237], [6.774, 8.297, 1.059], [3.856, 12.066, 3.462], [4.099, 5.777, 4.304], [0.647, 11.353, 12.24], [10.652, 11.598, 10.377], [11.916, 6.27, 10.252], [7.282, 0.215, 11.418], [9.228, 5.299, 10.633], [8.299, 11.317, 8.75], [5.66, 11.323, 0.88], [0.765, 11.934, 2.82], [9.331, 8.454, 9.591], [2.073, 8.382, 6.923], [4.433, 7.863, 9.924], [12.8, 8.95, 1.957], [11.378, 3.583, 11.942], [5.293, 12.11, 9.313], [11.414, 9.024, 11.781], [4.013, 0.305, 6.567], [4.311, 1.528, 11.404], [3.875, 4.832, 10.418], [5.373, 1.642, 1.412], [0.88, 4.892, 8.092], [0.72, 1.705, 7.678], [6.786, 0.291, 4.005]]}}, "run_times": ["tight r²SCAN relaxation in our DFT code, 6 runs (100 atoms): 46 to 109 s each on 16 vCPUs (AMD EPYC, Intel Xeon).", "r²SCAN relaxations in our DFT code at a strain of each sign, 20 runs (100 atoms): 81 to 209 s each on 16 vCPUs (AMD EPYC, Intel Xeon)."]}